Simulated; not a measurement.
{"formula": "K3GdF6", "space_group": "P2_1/c", "property": "relaxed structure and ground state", "method": {"name": "LDA", "program": "dft", "in_general": "The crystal is relaxed with density functional theory in a plane-wave PAW code, using LDA, the local density approximation, with spin. DFT starts from a learned potential's guess (PET-MAD or PET-OMat) where that lies near the starting structure, and from the starting structure too where the guess goes far. A few collinear magnetic orders are tried wherever a moment survives, and the relaxation keeps the starting symmetry unless such an order lowers it. All this is at 0 K, for perfectly ordered crystals, without zero-point energy, spin–orbit coupling, a Hubbard U or long-range dispersion forces.", "caveats": ["Its PAW files were made for PBE, and in tests two programs' LDA formation energies typically differed by 0.01 eV per atom, and by 0.02 in oxides."]}, "notes": ["This is the lowest state found from eight collinear starts."], "caution": "Some of these results are doubtful; see the notes after them.", "structure": {"cell": {"a": 6.168, "b": 6.447, "c": 10.481, "beta": 123.74}, "sites": [["K", "2a", 0, 0, 0], ["K", "4e", 0.2171, 0.0591, 0.7408], ["Gd", "2d", 0.5, 0, 0.5], ["F", "4e", 0.1607, 0.1814, 0.4455], ["F", "4e", 0.2408, 0.7291, 0.4168], ["F", "4e", 0.402, 0.0706, 0.2696]], "relaxed_in": "LDA", "starting_structure": "a calculated one from the Materials Project", "before_relaxation": {"space_group": "P2_1/c", "cell": {"a": 6.321, "b": 6.611, "c": 10.834, "beta": 124}, "sites": [["K", "2a", 0, 0, 0], ["K", "4e", 0.2217, 0.0571, 0.7424], ["Gd", "2d", 0.5, 0, 0.5], ["F", "4e", 0.1635, 0.1791, 0.448], ["F", "4e", 0.2471, 0.7288, 0.4207], ["F", "4e", 0.3966, 0.0674, 0.2717]]}}, "values": {"volume_Å3_per_atom": 17.33, "density_g_per_cm3": 3.72, "formation_energy_eV_per_atom": -3.476, "band_gap_eV": 4.36, "least_direct_gap_eV": 5.3, "magnetic_order": "ferromagnetic", "net_spin_moment_μB_per_formula_unit": 7.0, "largest_atomic_spin_moment_μB": 6.75}, "notes_on_the_results": {"notes": ["Relaxed K₃GdF₆: space group P2_1/c, 20 atoms in the primitive cell, 17.33 Å³ per atom, 3.72 g/cm³", "Neighbours: K1 has 6 F (2 at 2.48, 2 at 2.56 and 2 at 2.57 Å) [KF₆ octahedron, angles 81 to 99°]. K2 has 8 F (7 at 2.55 to 3.02 and 1 at 3.45 Å) [1 more F at 3.85 Å]. Gd has 6 F (2 at 2.18, 2 at 2.19 and 2 at 2.20 Å) [GdF₆ octahedron, angles 87 to 93°]. F1 has 1 Gd at 2.18 Å and 4 K (2 at 2.48 to 2.57 and 2 at 2.89 to 3.02 Å). F2 has 1 Gd at 2.20 Å and 4 K (3 at 2.56 to 2.72 and 1 at 3.45 Å). F3 has 1 Gd at 2.19 Å and 3 K (1 at 2.55, 1 at 2.56 and 1 at 2.59 Å). The shortest K–K distance is 3.53 Å and K–Gd 3.64 Å.", "Formation energy: −3.476 eV per atom, from bcc K (space group Im-3m), hcp Gd (space group P6_3/mmc, antiferromagnetic in LDA, unlike the real metal) and F₂ molecules.", "Magnetism: undecided, since the lowest states are too close to rank with confidence. One has opposed spins and no net moment, and the results here are for another, which is ferromagnetic, with a net moment of 7.00 μB per formula unit (μ₀M = 0.471 T). The moments within atomic spheres, whose radii are about 0.4 of each atom's shortest bond and so grow with it, are Gd 6.75 μB.", "Band gap (LDA): 4.36 eV, from the top of the valence bands at Γ in the majority spin to the bottom of the conduction bands at the zone-boundary point k = (0.5, 0, 0) in the other. The least direct gap within one spin is 5.30 eV, at Γ. Here k is in the reciprocal axes of the conventional cell."]}, "run_times": {"this_calculation": ["LDA single point, 11 runs (spin-polarised): from 26 s (20 atoms, 24 k-points, light settings) to 70 s (40 atoms, 12 k-points, light settings) on 4 vCPUs, summing to 7.2 min.", "LDA single point, 5 runs (spin-polarised): from 7 s (40 atoms, 12 k-points, light settings) to 38 s (40 atoms, 60 k-points) on 16 vCPUs (AMD EPYC), summing to 84 s.", "LDA relaxation (20 atoms, 24 k-points, spin-polarised, 6 steps): 8 s on 16 vCPUs (AMD EPYC).", "LDA single point with band energies, 2 runs (20 atoms, 120 k-points, spin-polarised): 15 s (bands at 74 k-points) and 26 s (bands at 40 k-points) on 16 vCPUs (AMD EPYC).", "Together these used 64 vCPU-minutes."]}}